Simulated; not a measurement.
{"formula": "Ba2NdSbO6", "space_group": "Fm-3m", "property": "dielectric response", "method": {"name": "r²SCAN perturbation theory, at 0 K", "program": "our DFT code", "known_error": "In our tests against measurements, in r²SCAN, electronic permittivities of main-group and closed-shell compounds were typically 4% too high (65 crystals); in oxides with 4f in the core, three electronic ones were within 7%."}, "notes": ["The indices and the reflectance, at normal incidence, hold well below the gap and above the vibrations, and the polarisability is by Clausius and Mossotti's relation.", "Tensors have x along a and y in the plane of a and b, and a Born tensor is that of the atom at its site's listed position, with a row for each direction of the field.", "The listed frequencies are harmonic, at Γ and transverse, with each degenerate set given once, and a negative one is imaginary. Stability away from Γ wasn't calculated.", "The values leave out spin–orbit coupling.", "The remaining notes are on the crystal's structure and ground state.", "Nd is calculated as trivalent, with its 4f electrons held in the core, so their moment and levels are left out. Its PAW file is pslibrary's, regenerated with an added f projector that was set by agreement with VASP.", "The gap in r²SCAN is usually too narrow, but the 4f levels that are left out, above all Pr's and Tb's, can really lie inside a wide gap, and make the real one narrower still.", "The ground state's values with spin–orbit coupling are our DFT code's without it, plus the changes that VASP finds in r²SCAN, since our DFT code can't add it with our PAW files that hold 4f electrons in the core."], "caution": "Some of these results are doubtful; see the notes after them.", "structure": {"cell": {"a": 8.6}, "sites": [["Ba", "8c", 0.25, 0.25, 0.25], ["Nd", "4a", 0, 0, 0], ["Sb", "4b", 0.5, 0.5, 0.5], ["O", "24e", 0.2688, 0, 0]], "relaxed_in": "r²SCAN", "starting_structure": "a calculated one from the Materials Project"}, "values": {"static_permittivity": null, "electronic_permittivity": 4.0, "ionic_permittivity": null, "refractive_index": 2.0, "principal_refractive_indices": [2.001, 2.001, 2.001], "birefringence": 0.0, "reflectance_below_the_gap": 0.111, "electronic_polarisability_Å3_per_formula_unit": 19.0, "static_permittivity_tensor": null, "electronic_permittivity_tensor": [[4.0, 0, 0], [0, 4.0, 0], [0, 0, 4.0]], "born_charges_e": [{"site": "Ba", "mean": 2.71}, {"site": "Nd", "mean": 4.38}, {"site": "Sb", "mean": 5.01}, {"site": "O", "mean": -2.47, "tensor": [[-3.48, 0, 0], [0, -1.96, 0], [0, 0, -1.96]]}], "infrared_active_frequencies_cm-1": [84, 188, 320, 619], "permittivity_that_each_adds": null, "other_optical_frequencies_cm-1": [-96, 85, 212, 360, 590, 764], "highest_polar_longitudinal_frequency_cm-1": 717}, "ground_state": {"method": "r²SCAN", "program": "our DFT code", "energy_above_hull_meV_per_atom": 5, "magnetic_order_without_4f_moments": "none"}, "notes_on_the_results": {"notes": ["The static permittivity is too unsure to count as a result. A vibration at Γ is imaginary, at 96i cm⁻¹, so in r²SCAN the crystal would distort, unless zero-point motion or heat holds it. The ions' response holds only at a minimum. Moving the atoms along the vibration at 96i cm⁻¹ would lower the space group to I4/m, R-3 or C2/m, or further, depending on how its components are combined. As calculated, the static permittivity would be 30.7.", "The lowest optical vibration's kinetic energy is 100% O, and the highest one's 100% O.", "The structure's symmetry forbids piezoelectricity.", "The remaining notes are on the crystal's structure and ground state.", "The crystal lies 5 meV per atom above another structure of this formula, one from the Materials Project in space group R-3."]}, "run_times": {"this_property": ["Our DFT code, r²SCAN DFPT Γ-point phonons, permittivity and Born charges with their ground state (10 atoms, 4×4×4 k-mesh, 4×4×4 k-mesh for the field's response in a reduced basis, 8×8×8 k-mesh for the sum of the electric susceptibility): 5.6 min on 4 vCPUs (Intel Xeon)."]}}